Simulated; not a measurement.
{"formula": "HfTi3Mn2", "space_group": "P4/mmm", "property": "orbital make-up of the electronic states", "method": {"name": "r²SCAN, with Löwdin's projections of the states", "program": "our DFT code", "known_error": "In our tests on 61 crystals, our DFT code and VASP agreed within 0.05 eV on a centre and 1 point on a share nine times in ten, but another choice of orbitals often changes a share by 10 to 60% of itself, and typically moves a centre by 0.1 eV, or by 0.3 for an early metal's d and 0.7 for a metal's p."}, "notes": ["Our DFT code projects the states on free atoms' orbitals, made orthogonal by Löwdin's method, and our own script averages over energy, so counts and shares are approximate.", "A shell's centre is the mean energy of the middle 80% of its filled states, over all its element's atoms, and its marks are the means around their 10% and 90% points. Its count includes its share of the bonds, so a formally empty shell has one too.", "Energies are from the Fermi level, and states are counted down to −12 eV, or −17 for Hf 5d and Ti 3d. A shell may have gaps between its marks, so its centre is a mean and needn't be a level. Weight in a distant band can pull a mark far out, and the centre too.", "Densities of states are of both spins, and are converged to about 5%, except beside narrow peaks and in dips. Those at the Fermi level are averaged over about 0.1 eV, so beside a steep edge they take in its tail.", "The rest of the states lies in shells that aren't named, such as most elements' outer s, or in no orbital, as between the atoms. Most metals' empty p shells aren't projected on, so their neighbours' counts and shares take in part of that weight.", "These states are calculated without spin–orbit coupling, which would split Hf 5d.", "The remaining notes are on the crystal's structure and ground state.", "r²SCAN can give a metal moments that are too large, or that the real one lacks, and can choose the wrong order."], "structure": {"cell": {"a": 3.124, "c": 10.049}, "sites": [["Hf", "1a", 0, 0, 0], ["Ti", "1d", 0.5, 0.5, 0.5], ["Ti", "2h", 0.5, 0.5, 0.2017], ["Mn", "2g", 0, 0, 0.3527]], "relaxed_in": "r²SCAN", "starting_structure": "a calculated one from the Alexandria database"}, "values": {"filled_shells": {"Hf 5d": {"electrons_per_atom": 3.3, "centre_eV": -1.43, "lower_mark_eV": -3.2, "upper_mark_eV": -0.3}, "Ti 3d": {"electrons_per_atom": 2.9, "centre_eV": -1.52, "lower_mark_eV": -3.2, "upper_mark_eV": -0.3}, "Mn 3d": {"electrons_per_atom": 5.8, "centre_eV": -2.19, "lower_mark_eV": -3.3, "upper_mark_eV": -0.5}}, "states_at_the_fermi_level_per_eV_per_atom": 1.25, "mean_states_per_eV_per_atom_in_ranges_from_the_fermi_level": {"−1.5 to 0 eV": 1.17, "−0.3 to 0 eV": 1.3, "0 to 0.3 eV": 1.24, "0 to 1.5 eV": 1.02}, "shares_at_the_fermi_level_percent": {"Ti 3d": 45, "Mn 3d": 25, "Hf 5d": 14, "the rest": 15}, "states_at_the_fermi_level_per_eV_per_atom_of_its_element": {"Hf 5d": 1.07, "Ti 3d": 1.14, "Mn 3d": 0.94}}, "ground_state": {"method": "r²SCAN", "program": "our DFT code", "energy_above_hull_meV_per_atom": 71, "magnetic_order": "ferrimagnetic"}, "notes_on_the_results": {"notes": ["Within 1.5 eV of the Fermi level the density of states, per eV and atom and averaged over about 0.1 eV, is highest (1.36) at −0.30 eV. Within 1.5 eV of the Fermi level it is lowest (0.71) at +1.10 eV."]}, "run_times": {"this_property": ["Our DFT code, r²SCAN single point with density of states (6 atoms, 484 k-points, 3,087-point k-mesh for the density of states, spin-polarised): 26 s on 16 vCPUs (AMD EPYC)."]}}